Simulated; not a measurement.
{"formula": "ZnGa2Se4", "space_group": "I-42m", "property": "relaxed structure and formation energy", "method": {"name": "r²SCAN", "program": "dft", "known_error": "On compounds other than oxides and halides in our tests, it missed measured formation enthalpies by 0.06 eV per atom and volumes by 1.6% on average. Its competing phases and elements may have used any of our builds. Put on one zero, their energies agreed within 0.13 meV per atom in nine of ten, but about one magnetic run in fifty ended in another state."}, "notes": ["A learned potential took the relaxation's first steps, and DFT finished it. No distortion of lower symmetry was looked for, except any that an order of spins or orbitals brings, so the crystal may be unstable against one.", "The hull is built from a list of measured and predicted phases of these elements, in the same method. Most of those were relaxed by a learned potential and then loosely by DFT, which in a few left the potential's cell as it was.", "The formation energy is relative to hcp Zn, α-Ga and trigonal Se.", "The gap in r²SCAN is typically 20 to 30% too narrow, by our tests."], "structure": {"cell": {"a": 5.463, "c": 11.28}, "sites": [["Zn", "2a", 0, 0, 0], ["Ga", "4d", 0, 0.5, 0.25], ["Se", "8i", 0.2346, 0.2346, 0.3802]], "relaxed_in": "r²SCAN", "before_relaxation": {"source": "a calculated one from the Alexandria database", "space_group": "I-42m", "cell": {"a": 5.526, "c": 11.385}, "sites": [["Zn", "2a", 0, 0, 0], ["Ga", "4d", 0, 0.5, 0.25], ["Se", "8i", 0.2327, 0.2327, 0.3811]]}}, "values": {"formation_energy_eV_per_atom": -0.764, "energy_above_hull_meV_per_atom": 8, "cohesive_energy_eV_per_atom": 3.23, "band_gap_eV": 1.6, "gap_is_direct": true, "least_direct_gap_eV": 1.6, "density_g_per_cm3": 5.14, "volume_Å3_per_atom": 24.05, "magnetic_order": "none", "dimensions_of_bonding": 3, "is_polar": false, "nearest_neighbours_Å": {"Ga–Se": 2.43, "Zn–Se": 2.46}, "neighbours": {"Zn": "4 Se at 2.46 Å [ZnSe₄ tetrahedron]", "Ga": "4 Se at 2.43 Å [GaSe₄ tetrahedron]", "Se": "2 Ga at 2.43 Å and 1 Zn at 2.46 Å"}, "shortest_distances_of_other_pairs_Å": {"Ga–Ga": 3.86, "Zn–Ga": 3.93}, "lowest_mixture_of_other_formulas": [{"formula": "Ga2Se3", "space_group": "Cc", "share_of_atoms": 0.714, "formation_energy_eV_per_atom": -0.704, "structure_is_from": "the Materials Project"}, {"formula": "ZnSe", "space_group": "F-43m", "share_of_atoms": 0.286, "formation_energy_eV_per_atom": -0.851, "structure_is_from": "the Materials Project"}], "energy_above_that_mixture_meV_per_atom": -18}, "measured": ["Measured: band gap 2.44 eV (defective stannite, single crystal, 0 K, temperature-dependent optical absorption).", "Measured: band gap 2.32 eV (defective stannite, single crystal, 298 K, optical absorption).", "Measured on ZnGa2Se4 (defect chalcopyrite, I-4): density 5.21 g/cm³ (structure assignment uncertain).", "Measured on ZnGa2Se4 (phase not stated): density 5.13 g/cm³ (pycnometry).", "Measured on ZnGa2Se4 (phase not stated): density 5.21 g/cm³ (defect chalcopyrite structure uncertain)."], "notes_on_the_results": {"notes": ["Through its 4 Se, Zn shares corners with 8 Ga. Through its 4 Se, Ga shares corners with 4 Zn and 4 Ga (Ga–Se–Ga 105°).", "The crystal lies 8 meV per atom above another structure of this formula, one from the Materials Project in space group I-4. That structure has a formation energy of −0.772 eV per atom and 24.2 Å³ per atom, and is listed with 7 atoms in its primitive cell. On its own mesh of k-points, that structure's gap is 2.0 eV in r²SCAN. The Materials Project or the COD lists a sample in that space group.", "No moments survive from a start with parallel spins.", "The band gap is direct, at Γ."]}, "run_times": {"relaxation_and_ground_state": ["The learned potential PET-MAD, first guess at the structure, which DFT may not use (7 atoms): 12 s on 4 vCPUs (AMD EPYC).", "r²SCAN single point, 2 runs (7 atoms): 9 s (75 k-points, spin-polarised) and 11 s (245 k-points) on 4 vCPUs (AMD EPYC).", "r²SCAN relaxation (7 atoms, 75 k-points, 5 steps): 12 s on 4 vCPUs (AMD EPYC).", "r²SCAN single point with band energies, 2 runs (7 atoms, 75 k-points): 7 s (bands at 3 k-points) and 15 s (bands at 61 k-points) on 4 vCPUs (AMD EPYC).", "Together these used 4.4 vCPU-minutes."]}}